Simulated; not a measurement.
{"material": "amorphous SiO₂/largely crystalline HfO₂ with an oxide layer of 75% Tb and 25% Ti", "family": "dipole layers between amorphous silica and largely crystalline hafnia", "design": {"dopant": "Ti", "codopant": "Tb", "share": 75}, "added_cations_1e14_per_cm2": {"Tb": 5.44, "Ti": 1.81}, "method": "Learned potentials made this structure. NEP89 quenched the two films, and PET-MAD relaxed them, and then, with every mass set to 25 u, melted the middle of the stack at 5000 K, held it at 3200 K for 4.5 ps, cooled it to 1400 K in 9 ps and then to 100 K, and relaxed it. r²SCAN in our DFT code at 500 eV (PAW, Γ point, dipole correction) then relaxed it for up to 12 steps, towards 0.12 eV/Å. Atoms tagged 0 stayed where the potentials put them, and those tagged 2 moved as one body. The undoped stacks' and crystalline oxides' values were calculated beforehand in our DFT code, with the same PAW files. A threshold shift is the vacuum step of a blank, which is the same stack with a layer of HfO₂, less this stack's. The learned potential is poor for open 4f shells, so it melted Y in place of Tb, and only the DFT relaxation tells the two apart. There Tb is trivalent, with its 4f electrons held in the core, so their levels are left out of the gap.", "check_against_measurements": "This method missed its check: for six elements, differences between mean shifts were 0.32 V off, where 0.25 was allowed and predicting no change gives 0.44. That supports a large change's direction, and not its size. The other quantities are unchecked. No measured shift was compared for Tb. Measured with Ti alone, in other stacks: about +0.25 V for 1 nm of its oxide (Maeng et al., Applied Physics Letters 96, 082905, 2010).", "limits": "There is no silicon channel, gate metal or fixed charge, and the layer was put at the interface by hand. The potentials have no explicit long-range electrostatics. PET-MAD's energies favour large dipoles more than r²SCAN's do, so it probably exaggerates differences between layers. The slab's free faces can set its gap. The melt's height is fixed by an assumed volume for each oxide, which the added thickness mostly repeats.", "note": "This is one small glass. Its step scatters from glass to glass by 0.6 to 1.2 V, depending on the layer, so only the mean of many is a prediction. A state's shares are as our DFT code divides it among the atoms, and another division would give other shares.", "caution": "Some of these results are doubtful; see the notes after them.", "zero_of_the_shifts": "The blank only adds HfO₂ to HfO₂, which should shift nothing, yet its vacuum step lies 0.26 ± 0.05 V from that of the stack with no layer, for an unknown cause. So the zero of these shifts is unsure by about that much, and those from the blank were mostly more negative than the measured ones. This layer's mean shift is negative from the blank and positive from the stack with no layer, so the calculation doesn't show which way it moves a threshold.", "threshold_shift_of_all_cells_V": {"mean": -0.257, "standard_error": 0.068, "cells": 128, "mean_from_the_stack_with_no_layer": 0.008}, "r2SCAN": {"vacuum_step_hafnia_less_silica_eV": -1.811, "slab_gap_eV": 2.405, "highest_filled_state_shares": {"O": 0.94, "Si": 0.03, "Hf": 0.0, "Tb": 0.02, "Ti": 0.0}, "lowest_empty_state_shares": {"O": 0.2, "Si": 0.01, "Hf": 0.02, "Tb": 0.0, "Ti": 0.78}, "threshold_shift_V": 1.077, "largest_force_left_eV_per_angstrom": 0.098, "dopants": {"Tb": {"effective_coordination_number": 4.91, "oxygen_bond_angstrom": 2.26, "share_of_its_oxygens_on_Si": 0.35, "share_of_its_oxygens_on_Hf": 0.65}, "Ti": {"effective_coordination_number": 4.24, "oxygen_bond_angstrom": 1.883, "share_of_its_oxygens_on_Si": 0.25, "share_of_its_oxygens_on_Hf": 0.62}}, "Si_O_Si_bridges": 42, "oxygens_on_one_Si": 12, "O_O_bonds": 0}, "structure_from_the_learned_potentials": {"cell_angstrom": [10.5, 10.5, 29.0], "elements": "O O Si O O O O O O O Si O O O Si Si O O Si Si O O Si Si O O Si O Si Si O Si Si Si Si Si O Si Si O Si O Si O O O O O Si O O O O O O Si O O O O O O O Si O O Si O O O O O O Hf Hf Hf O O O Hf O O O O O Hf O O O Hf Hf Hf O O O Hf O O O O O Hf O O O O O O O Hf O O O O Hf O Hf O O Hf Hf O O O Hf O O O O O Hf O Hf Hf Hf Hf O Hf O O O Hf O Hf Tb Tb O O Ti Tb O Tb O Ti O O O O O O Tb O O Tb O", "tags": "101000101101001011110110100000111000111111111010111100001000001000010111221122212111221111121222212112122121221211111212211122222221111211122221111111111111111111111", "positions_angstrom": [[8.657, 8.557, 10.159], [10.096, 2.97, 6.135], [1.256, 9.962, 11.379], [10.276, 7.886, 8.258], [8.275, 9.634, 7.615], [0.673, 5.413, 7.376], [6.165, 6.919, 10.221], [6.567, 9.819, 5.47], [1.261, 6.326, 9.806], [1.242, 0.908, 12.146], [7.968, 6.648, 6.484], [5.981, 6.044, 13.268], [10.433, 0.871, 7.679], [6.603, 4.826, 8.476], [5.295, 7.487, 13.482], [10.237, 1.318, 6.125], [2.824, 2.294, 14.215], [8.136, 2.55, 10.765], [7.492, 2.177, 12.275], [2.344, 5.579, 10.762], [8.426, 7.992, 5.628], [3.686, 1.99, 11.134], [5.728, 4.563, 12.581], [3.906, 7.888, 8.034], [3.663, 6.46, 11.07], [9.047, 0.356, 5.5], [1.273, 0.52, 8.51], [5.052, 3.951, 6.654], [8.095, 9.594, 6.002], [8.754, 8.41, 8.566], [8.225, 5.136, 10.295], [4.763, 7.587, 10.715], [3.153, 2.631, 9.8], [2.573, 0.771, 5.97], [4.541, 2.48, 7.105], [5.128, 10.182, 6.135], [2.709, 9.404, 11.749], [10.435, 5.251, 12.262], [9.219, 8.16, 11.661], [9.672, 6.603, 11.882], [6.676, 5.409, 9.97], [5.16, 8.346, 12.114], [3.572, 3.71, 14.453], [2.748, 4.199, 10.056], [1.57, 5.488, 12.222], [2.347, 10.496, 7.406], [6.941, 3.573, 12.996], [4.578, 6.407, 7.885], [9.062, 3.754, 10.108], [10.272, 3.985, 11.199], [5.955, 8.382, 14.676], [8.724, 1.6, 13.214], [7.896, 7.128, 8.053], [5.435, 1.147, 6.817], [3.135, 2.264, 6.309], [9.962, 4.317, 7.097], [8.094, 8.502, 12.722], [4.354, 2.448, 8.712], [2.32, 7.533, 7.795], [6.473, 6.124, 6.127], [8.878, 5.3, 6.374], [1.109, 0.936, 5.29], [4.206, 8.491, 9.509], [0.96, 6.769, 8.27], [9.624, 3.639, 8.544], [4.681, 8.892, 7.02], [5.628, 5.337, 7.277], [1.835, 1.917, 9.145], [3.78, 10.468, 5.211], [0.044, 9.048, 11.94], [4.889, 3.391, 15.419], [1.006, 10.035, 9.748], [5.923, 5.562, 21.778], [7.178, 2.06, 23.36], [7.924, 5.856, 18.797], [6.129, 2.107, 19.722], [8.646, 5.564, 21.965], [5.924, 2.06, 21.778], [5.886, 0.311, 23.735], [4.384, 8.664, 15.974], [5.884, 7.316, 23.734], [2.874, 7.265, 16.57], [4.657, 10.108, 17.392], [1.746, 7.351, 19.144], [0.631, 3.812, 23.726], [9.762, 7.312, 22.253], [3.061, 2.236, 16.951], [3.848, 10.301, 14.892], [2.208, 4.885, 19.044], [4.629, 1.258, 16.036], [6.165, 4.128, 16.965], [7.18, 9.058, 23.36], [7.137, 7.635, 19.368], [3.398, 2.063, 21.974], [5.926, 9.057, 21.776], [9.76, 3.812, 22.252], [0.632, 0.311, 23.727], [0.58, 0.393, 15.098], [8.648, 9.061, 21.966], [3.743, 7.407, 14.144], [7.367, 5.778, 16.901], [4.51, 7.315, 22.264], [9.931, 8.864, 18.046], [8.327, 7.31, 23.783], [3.072, 3.812, 23.786], [4.362, 7.542, 20.03], [5.884, 3.814, 23.735], [1.551, 9.993, 17.226], [8.325, 3.812, 23.778], [1.923, 9.061, 23.36], [8.043, 1.969, 19.28], [0.63, 7.312, 23.727], [0.332, 3.058, 15.739], [9.958, 1.392, 17.692], [3.552, 6.55, 18.472], [4.543, 3.382, 20.124], [10.059, 2.058, 19.575], [0.674, 5.556, 21.77], [7.84, 3.212, 16.295], [1.924, 5.56, 23.358], [7.179, 5.562, 23.36], [9.598, 7.178, 20.126], [4.936, 0.378, 20.048], [7.226, 10.079, 18.671], [9.761, 0.313, 22.254], [3.396, 9.064, 21.974], [3.071, 0.312, 23.789], [3.396, 5.564, 21.972], [0.67, 2.06, 21.772], [8.327, 0.31, 23.781], [4.512, 0.313, 22.265], [1.549, 2.05, 18.959], [0.498, 5.735, 19.603], [1.186, 1.531, 16.692], [5.505, 9.065, 19.132], [4.512, 3.814, 22.263], [5.736, 4.549, 10.973], [3.224, 3.249, 18.681], [9.928, 3.988, 20.134], [0.673, 9.057, 21.772], [8.644, 2.061, 21.966], [1.925, 2.061, 23.358], [3.07, 7.312, 23.787], [8.664, 8.99, 19.521], [9.365, 4.638, 15.836], [7.897, 1.083, 17.048], [10.053, 4.63, 13.705], [5.09, 7.673, 17.621], [2.222, 6.707, 14.961], [3.663, 0.602, 12.629], [9.925, 0.083, 20.16], [0.324, 2.188, 13.588], [8.842, 9.801, 15.767], [0.056, 9.324, 16.058], [4.33, 4.819, 17.73], [9.801, 5.498, 17.976], [6.355, 1.025, 12.426], [0.654, 7.688, 15.199], [4.238, 4.182, 13.058], [6.439, 0.782, 15.463], [1.27, 9.425, 19.271], [6.812, 4.269, 18.968], [2.578, 4.912, 15.007], [7.54, 10.158, 13.872], [5.618, 2.195, 17.748]]}, "structure_after_r2SCAN": {"cell_angstrom": [10.5, 10.5, 29.0], "elements": "O O Si O O O O O O O Si O O O Si Si O O Si Si O O Si Si O O Si O Si Si O Si Si Si Si Si O Si Si O Si O Si O O O O O Si O O O O O O Si O O O O O O O Si O O Si O O O O O O Hf Hf Hf O O O Hf O O O O O Hf O O O Hf Hf Hf O O O Hf O O O O O Hf O O O O O O O Hf O O O O Hf O Hf O O Hf Hf O O O Hf O O O O O Hf O Hf Hf Hf Hf O Hf O O O Hf O Hf Tb Tb O O Ti Tb O Tb O Ti O O O O O O Tb O O Tb O", "tags": "101000101101001011110110100000111000111111111010111100001000001000010111221122212111221111121222212112122121221211111212211122222221111211122221111111111111111111111", "positions_angstrom": [[8.648, 8.549, 10.156], [10.096, 2.97, 6.135], [1.247, 9.893, 11.347], [10.276, 7.886, 8.258], [8.275, 9.634, 7.615], [0.673, 5.413, 7.376], [6.2, 6.89, 10.226], [6.567, 9.819, 5.47], [1.297, 6.301, 9.794], [1.334, 0.837, 12.1], [7.968, 6.648, 6.484], [6.093, 5.964, 13.172], [10.433, 0.871, 7.679], [6.603, 4.826, 8.476], [5.425, 7.407, 13.423], [10.237, 1.318, 6.125], [2.97, 2.158, 14.188], [8.188, 2.492, 10.707], [7.56, 2.087, 12.202], [2.384, 5.553, 10.739], [8.426, 7.992, 5.628], [3.733, 1.935, 11.135], [5.792, 4.475, 12.526], [3.906, 7.888, 8.034], [3.711, 6.421, 11.034], [9.047, 0.356, 5.5], [1.273, 0.52, 8.51], [5.052, 3.951, 6.654], [8.095, 9.594, 6.002], [8.754, 8.41, 8.566], [8.241, 5.098, 10.312], [4.796, 7.562, 10.694], [3.174, 2.592, 9.816], [2.573, 0.771, 5.97], [4.541, 2.48, 7.105], [5.128, 10.182, 6.135], [2.675, 9.258, 11.693], [10.497, 5.218, 12.229], [9.221, 8.095, 11.632], [9.776, 6.569, 11.787], [6.699, 5.38, 9.967], [5.197, 8.322, 12.097], [3.692, 3.588, 14.425], [2.768, 4.154, 10.075], [1.633, 5.448, 12.21], [2.347, 10.496, 7.406], [6.99, 3.467, 12.932], [4.578, 6.407, 7.885], [9.088, 3.726, 10.099], [10.306, 3.94, 11.186], [6.074, 8.27, 14.636], [8.807, 1.522, 13.129], [7.896, 7.128, 8.053], [5.435, 1.147, 6.817], [3.135, 2.264, 6.309], [9.962, 4.317, 7.097], [8.066, 8.289, 12.699], [4.354, 2.448, 8.712], [2.32, 7.533, 7.795], [6.473, 6.124, 6.127], [8.878, 5.3, 6.374], [1.109, 0.936, 5.29], [4.243, 8.487, 9.504], [0.96, 6.769, 8.27], [9.624, 3.639, 8.544], [4.681, 8.892, 7.02], [5.628, 5.337, 7.277], [1.839, 1.896, 9.173], [3.78, 10.468, 5.211], [-0.022, 9.073, 11.95], [5.024, 3.283, 15.362], [0.987, 10.007, 9.725], [6.093, 5.423, 21.686], [7.348, 1.921, 23.268], [8.07, 5.698, 18.769], [6.287, 1.98, 19.633], [8.816, 5.425, 21.873], [6.094, 1.922, 21.686], [6.056, 0.172, 23.642], [4.493, 8.522, 15.919], [6.054, 7.178, 23.642], [3.003, 7.122, 16.487], [4.777, 9.973, 17.328], [1.891, 7.22, 19.042], [0.801, 3.674, 23.634], [9.932, 7.174, 22.161], [3.198, 2.129, 16.876], [3.953, 10.153, 14.831], [2.352, 4.742, 18.96], [4.744, 1.112, 15.957], [6.306, 3.978, 16.915], [7.35, 8.92, 23.268], [7.292, 7.487, 19.299], [3.568, 1.924, 21.882], [6.096, 8.919, 21.684], [9.93, 3.674, 22.16], [0.802, 0.173, 23.635], [0.694, 0.31, 14.982], [8.818, 8.923, 21.874], [3.876, 7.256, 14.082], [7.488, 5.638, 16.888], [4.68, 7.176, 22.172], [10.08, 8.754, 17.938], [8.497, 7.172, 23.691], [3.242, 3.674, 23.694], [4.506, 7.398, 19.953], [6.054, 3.676, 23.643], [1.692, 9.877, 17.08], [8.495, 3.674, 23.686], [2.093, 8.922, 23.267], [8.197, 1.808, 19.193], [0.8, 7.173, 23.635], [0.461, 2.964, 15.664], [10.116, 1.289, 17.593], [3.693, 6.406, 18.383], [4.691, 3.246, 20.048], [10.208, 1.923, 19.478], [0.844, 5.418, 21.678], [7.975, 3.074, 16.234], [2.094, 5.421, 23.266], [7.349, 5.424, 23.267], [9.752, 7.046, 20.039], [5.089, 0.237, 19.977], [7.374, 9.92, 18.589], [9.931, 0.174, 22.162], [3.566, 8.926, 21.882], [3.242, 0.174, 23.697], [3.566, 5.425, 21.88], [0.841, 1.922, 21.68], [8.497, 0.172, 23.689], [4.682, 0.174, 22.173], [1.707, 1.877, 18.892], [0.659, 5.612, 19.518], [1.326, 1.426, 16.572], [5.653, 8.919, 19.058], [4.682, 3.676, 22.17], [5.758, 4.48, 10.925], [3.364, 3.103, 18.617], [10.078, 3.854, 20.042], [0.843, 8.919, 21.68], [8.814, 1.923, 21.873], [2.095, 1.923, 23.266], [3.24, 7.174, 23.695], [8.827, 8.852, 19.418], [9.486, 4.551, 15.807], [8.035, 0.938, 16.966], [10.12, 4.606, 13.669], [5.223, 7.537, 17.551], [2.344, 6.569, 14.869], [3.742, 0.43, 12.553], [10.083, -0.056, 20.063], [0.402, 2.153, 13.494], [8.975, 9.698, 15.663], [0.196, 9.224, 15.934], [4.481, 4.676, 17.673], [9.944, 5.372, 17.916], [6.452, 0.91, 12.33], [0.805, 7.582, 15.088], [4.311, 4.12, 13.034], [6.546, 0.667, 15.374], [1.443, 9.327, 19.144], [6.967, 4.095, 18.926], [2.675, 4.771, 14.982], [7.649, 10.068, 13.777], [5.756, 2.041, 17.675]]}, "notes_on_the_results": {"known_limit": "Where our DFT code holds a lanthanide's 4f shell in the core, it uses pslibrary's PAW files with an added f projector. That projector was set by agreement with VASP, so a repeat in VASP isn't wholly independent. "}, "run_times": ["melt and quench of 2 cells with the learned potential PET-MAD, 64 runs (165 atoms): 2,053 to 5,616 s each on 4 vCPUs (AMD EPYC, Intel Xeon).", "r²SCAN relaxation in our DFT code, 128 runs (165 atoms): 130 to 933 s each on 16 vCPUs (AMD EPYC, Intel Xeon).", "HSE06 single point in our DFT code, 4 runs (165 atoms): 661 to 766 s each on 16 vCPUs (AMD EPYC)."]}